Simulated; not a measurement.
{"formula": "MgAl", "space_group": "Pmma", "property": "plasma frequency and Fermi velocity", "method": {"name": "r²SCAN", "program": "The DFT code and BoltzTraP2 26.3.1", "known_error": "In our tests on 28 metals, its plasma frequencies missed the measured ones by 13% in the median and were mostly too high, most of all in the magnets Fe and FeSn, at 1.7 and 2.6 times the measured."}, "notes": ["BoltzTraP2 interpolated the bands from 425 irreducible k-points. The sums over the Fermi surface are at 300 K, without spin–orbit coupling. The plasma frequency is Drude's, unscreened. All electrons are taken to have one mean free path λ, which isn't calculated. Correlations that make electrons heavier are left out."], "caution": "The crystal's structure or ground state is in some doubt; see the notes after the results.", "values": {"plasma_frequency_eV": 8.46, "rms_fermi_velocity_1e5_m_per_s": 12.1, "resistivity_times_mean_free_path_1e-16_ohm_m2": 8.84, "lowest_plasma_frequency_eV": 8.17, "highest_plasma_frequency_eV": 8.93, "resistivity_times_mean_free_path_along_best_axis_1e-16_ohm_m2": 7.89, "resistivity_times_mean_free_path_along_worst_axis_1e-16_ohm_m2": 9.47}, "structure": {"cell": {"a": 4.885, "b": 2.975, "c": 5.178}, "sites": [["Mg", "2e", 0.25, 0, 0.1689], ["Al", "2f", 0.25, 0.5, 0.6577]], "relaxed_in": "r²SCAN", "starting_structure": "a calculated one from the Open Quantum Materials Database"}, "ground_state": {"method": "r²SCAN", "program": "dft", "energy_above_hull_meV_per_atom": 36, "magnetic_order": "none"}, "notes_on_the_results": {"notes": ["The plasma frequency is 8.93 eV along a, 8.27 along b and 8.17 along c, with a root mean square of 8.46. On their own k-mesh, these sums have 0.35 states per eV and atom at the Fermi level.", "The resistivity times λ is 7.89 × 10⁻¹⁶ Ω m² along a, 9.34 along b and 9.47 along c, with a harmonic mean of 8.84.", "The remaining notes are on the crystal's structure and ground state.", "Another structure of this formula, one from the Materials Project in space group P4/mmm, lies 12 meV per atom below the crystal."]}, "run_times": {"this_property": ["r²SCAN single point with band energies, 3 runs (4 atoms, 600 k-points): from 10 s (bands at 425 k-points) to 11 s (bands at 320 k-points) on 4 vCPUs (Intel Xeon), summing to 32 s.", "BoltzTraP2, band interpolation and Boltzmann transport, 2 runs (4 atoms): 7 s (4 bands, 168 irreducible k-points) and 8 s (5 bands, 425 irreducible k-points) on 4 vCPUs (AMD EPYC).", "Together these used 3.1 vCPU-minutes."]}}